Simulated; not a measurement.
{"material": "amorphous SiO₂/largely crystalline HfO₂ with an oxide layer of 50% Al and 50% In", "family": "dipole layers between amorphous silica and largely crystalline hafnia", "design": {"dopant": "Al", "codopant": "In", "share": 50}, "added_cations_1e14_per_cm2": {"Al": 3.63, "In": 3.63}, "method": "Learned potentials made this structure. NEP89 quenched the two films, and PET-MAD relaxed them, and then, with every mass set to 25 u, melted the middle of the stack at 5000 K, held it at 3200 K for 4.5 ps, cooled it to 1400 K in 9 ps and then to 100 K, and relaxed it. r²SCAN at 500 eV (PAW, Γ point, dipole correction) then relaxed it for up to 12 steps, towards 0.12 eV/Å. Atoms tagged 0 stayed where the potentials put them, and those tagged 2 moved as one body. The undoped stacks' and crystalline oxides' values were calculated beforehand in the DFT code, with the same PAW files. A threshold shift is the vacuum step of a blank, which is the same stack with a layer of HfO₂, less this stack's.", "check_against_measurements": "This method missed its check: for six elements, differences between mean shifts were 0.32 V off, where 0.25 was allowed and predicting no change gives 0.44. That supports a large change's direction, and not its size. The other quantities are unchecked. Measured with Al alone, in other stacks: +40 mV for each 10¹⁴/cm² (Suarez-Segovia et al., IEEE Electron Device Letters), and +0.12 V for 0.56 nm of its oxide (Zheng et al., IEEE Transactions on Electron Devices, 2022). No measured shift was compared for In.", "limits": "There is no silicon channel, gate metal or fixed charge, and the layer was put at the interface by hand. The potentials have no explicit long-range electrostatics. PET-MAD's energies favour large dipoles more than r²SCAN's do, so it probably exaggerates differences between layers. The slab's free faces can set its gap. The melt's height is fixed by an assumed volume for each oxide, which the added thickness mostly repeats.", "note": "This is one small glass. Its step scatters from glass to glass by 0.6 to 1.2 V, depending on the layer, so only the mean of many is a prediction. A state's shares are as the DFT code divides it among the atoms, and another division would give other shares.", "zero_of_the_shifts": "The blank only adds HfO₂ to HfO₂, which should shift nothing, yet its vacuum step lies 0.26 ± 0.05 V from that of the stack with no layer, for an unknown cause. So the zero of these shifts is unsure by about that much, and those from the blank were mostly more negative than the measured ones.", "threshold_shift_of_all_cells_V": {"mean": 0.037, "standard_error": 0.075, "cells": 128, "mean_from_the_stack_with_no_layer": 0.302}, "r2SCAN": {"vacuum_step_hafnia_less_silica_eV": -1.514, "slab_gap_eV": 3.509, "highest_filled_state_shares": {"Si": 0.0, "O": 0.94, "Hf": 0.05, "Al": 0.01, "In": 0.0}, "lowest_empty_state_shares": {"Si": 0.06, "O": 0.56, "Hf": 0.03, "Al": 0.03, "In": 0.32}, "threshold_shift_V": -0.461, "largest_force_left_eV_per_angstrom": 0.061, "dopants": {"Al": {"effective_coordination_number": 4.31, "oxygen_bond_angstrom": 1.82, "share_of_its_oxygens_on_Si": 0.21, "share_of_its_oxygens_on_Hf": 0.57}, "In": {"effective_coordination_number": 4.79, "oxygen_bond_angstrom": 2.141, "share_of_its_oxygens_on_Si": 0.47, "share_of_its_oxygens_on_Hf": 0.4}}, "Si_O_Si_bridges": 43, "oxygens_on_one_Si": 10, "O_O_bonds": 0}, "structure_from_the_learned_potentials": {"cell_angstrom": [10.5, 10.5, 29.0], "elements": "Si Si O O O Si O Si Si O O Si O O Si O O O O O O Si O O Si Si Si Si O O O Si O O O O Si O Si O O O O O Si O O O Si O O Si O Si O O Si O O O Si O Si O O O O O Si O Si O O O O Hf O Hf O Hf O O Hf O Hf Hf O O Hf O O O Hf O Hf O Hf O O O Hf O Hf O Hf Hf O Hf O O O O O O O O O O O O Hf O O O O Hf Hf O O Hf O O O Hf Hf Hf O Hf O O Hf O O O O O Al O O Al Al O O O O Al In In In O O O O In", "tags": "01101100010001111011011010111101100111011111110010010011101000001100010021211111222212222112121221111122111221211121212122121212122221222111221111111111111111111111", "positions_angstrom": [[5.265, 9.789, 6.461], [7.443, 5.866, 9.52], [9.449, 6.94, 16.249], [4.364, 3.748, 6.866], [8.46, 5.209, 10.577], [0.386, 6.788, 12.337], [2.082, 4.79, 7.517], [4.171, 7.804, 8.475], [0.012, 1.104, 7.188], [4.312, 0.822, 12.286], [4.382, 6.175, 8.194], [0.307, 8.926, 6.197], [2.952, 1.602, 7.671], [8.095, 1.941, 16.008], [9.21, 9.132, 11.402], [9.69, 0.166, 11.627], [5.626, 8.176, 12.815], [5.263, 8.869, 7.839], [9.855, 2.852, 11.175], [7.62, 9.203, 11.609], [6.665, 4.502, 8.987], [2.988, 7.526, 11.349], [1.791, 2.916, 9.417], [0.81, 10.486, 6.3], [7.784, 0.306, 16.021], [8.231, 9.89, 6.434], [3.875, 10.228, 11.174], [6.271, 8.403, 11.312], [3.685, 6.243, 12.041], [7.108, 10.491, 14.621], [0.596, 0.721, 8.686], [6.37, 4.074, 12.821], [9.396, 3.944, 15.621], [3.448, 6.298, 5.825], [4.139, 8.991, 5.535], [9.804, 8.002, 12.423], [10.236, 1.608, 12.224], [6.544, 3.369, 11.32], [2.056, 1.378, 9.004], [3.127, 9.001, 12.096], [9.442, 8.443, 9.949], [1.268, 1.331, 12.526], [6.556, 7.086, 10.305], [4.742, 3.886, 13.041], [9.868, 4.395, 10.615], [2.355, 3.898, 12.351], [1.498, 8.148, 5.406], [10.365, 4.466, 8.993], [8.605, 2.848, 14.698], [6.758, 9.815, 5.775], [2.825, 8.132, 7.616], [5.698, 3.563, 9.908], [8.307, 6.558, 8.286], [2.994, 7.885, 6.008], [3.719, 7.847, 9.98], [2.92, 0.415, 10.044], [3.71, 4.6, 11.938], [8.932, 0.849, 6.825], [9.229, 10.087, 16.29], [9.318, 9.075, 5.507], [3.603, 5.219, 7.086], [0.397, 2.699, 7.078], [4.455, 2.186, 7.473], [5.073, 0.924, 6.636], [4.313, 4.252, 10.447], [0.025, 5.3, 11.817], [5.297, 2.321, 8.872], [10.45, 8.149, 7.615], [1.056, 3.74, 8.186], [1.432, 7.281, 11.184], [9.045, 8.014, 8.444], [8.076, 9.159, 7.866], [2.096, 5.573, 23.535], [3.943, 1.326, 14.887], [9.091, 5.573, 23.531], [9.281, 8.13, 17.71], [0.339, 4.435, 17.841], [4.019, 5.911, 19.502], [9.095, 6.926, 19.549], [7.113, 0.362, 19.47], [9.085, 2.764, 23.591], [2.09, 0.323, 23.541], [0.342, 1.615, 23.169], [0.346, 0.361, 21.585], [9.021, 3.4, 17.849], [9.098, 9.452, 22.071], [9.096, 0.324, 23.542], [0.342, 3.087, 21.782], [3.844, 6.863, 23.167], [7.544, 2.16, 18.602], [4.128, 7.265, 17.712], [5.593, 8.013, 23.594], [7.32, 6.048, 19.429], [5.589, 0.322, 23.527], [2.242, 8.296, 18.23], [7.351, 0.356, 21.585], [2.094, 4.2, 22.063], [9.186, 4.322, 19.816], [2.356, 6.998, 19.736], [10.12, 1.653, 18.023], [5.743, 3.194, 18.458], [5.503, 9.72, 19.817], [9.089, 4.198, 22.065], [7.329, 5.609, 21.585], [0.396, 5.696, 19.495], [3.804, 0.64, 19.421], [0.587, 9.671, 17.917], [5.586, 4.203, 22.067], [2.096, 2.765, 23.592], [4.066, 2.161, 17.878], [2.094, 8.015, 23.593], [7.267, 7.738, 18.032], [2.134, 9.702, 19.929], [5.518, 1.708, 19.846], [7.348, 8.333, 21.782], [2.162, 4.423, 19.757], [5.589, 5.571, 23.545], [9.014, 10.022, 19.798], [3.831, 0.354, 21.58], [1.769, 1.554, 16.606], [5.594, 9.444, 22.064], [5.586, 2.763, 23.592], [2.062, 7.056, 16.419], [3.844, 8.33, 21.774], [5.627, 6.93, 19.892], [3.838, 1.614, 23.161], [2.29, 3.245, 17.811], [3.84, 3.077, 21.766], [5.548, 4.402, 19.97], [7.343, 6.862, 23.169], [0.346, 8.333, 21.772], [0.348, 5.61, 21.58], [7.336, 3.083, 21.772], [0.431, 0.477, 19.483], [0.346, 6.867, 23.163], [2.095, 9.451, 22.066], [3.848, 5.606, 21.583], [5.641, 8.48, 17.046], [0.509, 7.258, 18.268], [7.257, 4.615, 17.899], [7.339, 1.617, 23.163], [9.098, 8.013, 23.594], [4.075, 4.71, 17.743], [6.808, 10.346, 17.296], [3.558, 9.995, 17.696], [1.077, 6.707, 13.823], [5.695, 6.857, 14.074], [9.527, 1.994, 13.681], [2.228, 4.467, 16.066], [3.437, 5.823, 16.355], [3.075, 0.294, 16.06], [1.598, 9.881, 15.45], [5.294, 9.578, 10.668], [4.178, 9.289, 15.37], [4.108, 6.419, 14.812], [0.415, 0.318, 16.53], [0.427, 5.603, 15.786], [2.497, 8.097, 14.663], [2.906, 2.194, 13.348], [7.269, 3.258, 13.887], [6.565, 5.638, 13.125], [6.347, 7.637, 15.508], [2.027, 1.743, 19.402], [5.248, 10.332, 13.912]]}, "structure_after_r2SCAN": {"cell_angstrom": [10.5, 10.5, 29.0], "elements": "Si Si O O O Si O Si Si O O Si O O Si O O O O O O Si O O Si Si Si Si O O O Si O O O O Si O Si O O O O O Si O O O Si O O Si O Si O O Si O O O Si O Si O O O O O Si O Si O O O O Hf O Hf O Hf O O Hf O Hf Hf O O Hf O O O Hf O Hf O Hf O O O Hf O Hf O Hf Hf O Hf O O O O O O O O O O O O Hf O O O O Hf Hf O O Hf O O O Hf Hf Hf O Hf O O Hf O O O O O Al O O Al Al O O O O Al In In In O O O O In", "tags": "01101100010001111011011010111101100111011111110010010011101000001100010021211111222212222112121221111122111221211121212122121212122221222111221111111111111111111111", "positions_angstrom": [[5.265, 9.789, 6.461], [7.448, 5.857, 9.498], [9.554, 6.749, 15.956], [4.364, 3.748, 6.866], [8.447, 5.181, 10.562], [0.383, 6.77, 12.232], [2.082, 4.79, 7.517], [4.171, 7.804, 8.475], [0.012, 1.104, 7.188], [4.283, 0.832, 12.201], [4.382, 6.175, 8.194], [0.307, 8.926, 6.197], [2.952, 1.602, 7.671], [8.153, 1.775, 15.798], [9.223, 9.098, 11.361], [9.773, 0.106, 11.505], [5.66, 8.11, 12.675], [5.263, 8.869, 7.839], [9.865, 2.812, 11.101], [7.63, 9.218, 11.492], [6.665, 4.502, 8.987], [2.947, 7.509, 11.282], [1.801, 2.918, 9.413], [0.81, 10.486, 6.3], [7.913, 0.125, 15.69], [8.231, 9.89, 6.434], [3.851, 10.216, 11.128], [6.284, 8.41, 11.197], [3.624, 6.224, 11.973], [7.266, 10.392, 14.266], [0.596, 0.721, 8.686], [6.395, 4.009, 12.718], [9.473, 3.789, 15.388], [3.448, 6.298, 5.825], [4.139, 8.991, 5.535], [9.789, 7.965, 12.397], [10.295, 1.546, 12.097], [6.547, 3.255, 11.256], [2.056, 1.378, 9.004], [3.114, 8.968, 12.056], [9.472, 8.372, 9.94], [1.329, 1.326, 12.438], [6.551, 7.088, 10.218], [4.773, 3.882, 12.991], [9.853, 4.365, 10.582], [2.369, 3.872, 12.332], [1.498, 8.148, 5.406], [10.365, 4.466, 8.993], [8.626, 2.722, 14.511], [6.758, 9.815, 5.775], [2.825, 8.132, 7.616], [5.7, 3.55, 9.882], [8.307, 6.558, 8.286], [2.994, 7.885, 6.008], [3.744, 7.858, 9.97], [2.894, 0.368, 9.995], [3.712, 4.583, 11.909], [8.932, 0.849, 6.825], [9.355, 9.914, 15.926], [9.318, 9.075, 5.507], [3.603, 5.219, 7.086], [0.397, 2.699, 7.078], [4.455, 2.186, 7.473], [5.073, 0.924, 6.636], [4.332, 4.26, 10.423], [0.032, 5.269, 11.759], [5.297, 2.321, 8.872], [10.45, 8.149, 7.615], [1.056, 3.74, 8.186], [1.395, 7.287, 11.054], [9.045, 8.014, 8.444], [8.076, 9.159, 7.866], [2.219, 5.18, 23.134], [4.101, 1.234, 14.764], [9.214, 5.18, 23.131], [9.376, 7.908, 17.434], [0.492, 4.23, 17.465], [4.136, 5.593, 19.133], [9.207, 6.583, 19.207], [7.248, 0.054, 19.095], [9.208, 2.37, 23.19], [2.213, -0.071, 23.14], [0.465, 1.221, 22.768], [0.469, -0.032, 21.185], [9.154, 3.133, 17.543], [9.221, 9.059, 21.671], [9.219, -0.069, 23.142], [0.465, 2.694, 21.382], [3.966, 6.47, 22.767], [7.704, 1.878, 18.338], [4.253, 7.025, 17.443], [5.716, 7.62, 23.194], [7.413, 5.753, 19.068], [5.712, -0.071, 23.127], [2.366, 8.0, 17.919], [7.474, -0.038, 21.184], [2.217, 3.807, 21.663], [9.337, 3.981, 19.454], [2.444, 6.634, 19.392], [10.254, 1.418, 17.712], [5.897, 2.859, 18.084], [5.626, 9.39, 19.355], [9.212, 3.805, 21.665], [7.452, 5.216, 21.184], [0.528, 5.434, 19.13], [3.924, 0.361, 19.077], [0.74, 9.426, 17.512], [5.709, 3.81, 21.667], [2.219, 2.372, 23.191], [4.177, 1.884, 17.554], [2.216, 7.622, 23.193], [7.368, 7.522, 17.802], [2.245, 9.371, 19.564], [5.654, 1.38, 19.486], [7.471, 7.94, 21.382], [2.293, 4.07, 19.374], [5.712, 5.178, 23.145], [9.145, 9.657, 19.352], [3.954, -0.04, 21.179], [1.857, 1.322, 16.246], [5.717, 9.051, 21.664], [5.709, 2.37, 23.191], [2.189, 6.758, 16.14], [3.967, 7.936, 21.374], [5.727, 6.601, 19.601], [3.961, 1.22, 22.76], [2.408, 2.983, 17.468], [3.963, 2.684, 21.366], [5.652, 4.065, 19.573], [7.466, 6.469, 22.769], [0.469, 7.94, 21.372], [0.471, 5.217, 21.18], [7.459, 2.69, 21.372], [0.558, 0.174, 19.096], [0.469, 6.474, 22.762], [2.218, 9.058, 21.665], [3.971, 5.213, 21.183], [5.733, 8.297, 16.837], [0.602, 7.07, 17.995], [7.364, 4.321, 17.546], [7.462, 1.223, 22.763], [9.221, 7.62, 23.194], [4.152, 4.439, 17.349], [6.933, 10.137, 16.943], [3.657, 9.729, 17.379], [1.162, 6.635, 13.653], [5.84, 6.786, 13.886], [9.524, 1.848, 13.519], [2.344, 4.157, 15.616], [3.532, 5.516, 15.989], [3.21, 0.083, 15.79], [1.768, 9.671, 15.088], [5.287, 9.596, 10.617], [4.348, 9.147, 15.114], [4.266, 6.276, 14.574], [0.553, 0.054, 16.13], [0.53, 5.401, 15.474], [2.701, 7.906, 14.424], [2.907, 2.203, 13.399], [7.263, 3.175, 13.791], [6.673, 5.568, 12.929], [6.518, 7.525, 15.3], [2.149, 1.425, 19.031], [5.36, 10.304, 13.699]]}, "run_times": ["melt and quench of 2 cells with the learned potential PET-MAD, 64 runs (164 atoms): 1,983 to 5,738 s each on 4 vCPUs (AMD EPYC, Intel Xeon).", "r²SCAN relaxation, 128 runs (164 atoms): 97 to 1,461 s each on 16 vCPUs (AMD EPYC, Intel Xeon).", "HSE06 single point, 4 runs (164 atoms): 412 to 609 s each on 16 vCPUs (AMD EPYC)."]}